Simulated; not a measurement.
{"formula": "La6CoSn2S14", "space_group": "P3", "property": "relaxed structure and formation energy", "method": {"name": "r²SCAN", "program": "dft", "known_error": "On compounds other than oxides and halides in our tests, it missed measured formation enthalpies by 0.06 eV per atom and volumes by 1.6% on average. Its competing phases and elements may have used any of our builds. Put on one zero, their energies agreed within 0.13 meV per atom in nine of ten, but about one magnetic run in fifty ended in another state."}, "notes": ["The values with spin–orbit coupling rest on a further run, with no atom moved and the spins started along c. All the others leave it out.", "The hull is built from a list of measured and predicted phases of these elements, in the same method. Most of those were relaxed by a learned potential and then loosely by DFT, which in a few left the potential's cell as it was.", "In our tests the cohesive energies of 22 transition metals missed by 0.4 eV per atom on average, and a compound carries its elements' errors in proportion.", "A label such as La1 counts that element's sites, in the structure's order.", "Our list of phases has no other structure of this formula, so none was compared.", "r²SCAN can choose the wrong magnetic order, or give one to a crystal that really has none."], "caution": "Some of these results are doubtful; see the notes after them.", "values": {"formation_energy_eV_per_atom": -1.822, "energy_above_hull_meV_per_atom": 11, "cohesive_energy_eV_per_atom": 5.13, "band_gap_eV": 1.4, "gap_is_direct": true, "least_direct_gap_eV": 1.4, "density_g_per_cm3": 4.69, "volume_Å3_per_atom": 24.31, "magnetic_order": "ferromagnetic", "kind_of_order_is_decided_in_this_method": false, "net_moment_μB_per_formula_unit": 3.0, "formation_energy_with_spin_orbit_eV_per_atom": -1.821, "band_gap_with_spin_orbit_eV": 1.4, "dimensions_of_bonding": 3, "is_polar": true, "nearest_neighbours_Å": {"Sn–S": 2.35, "Co–S": 2.57, "La–S": 2.82}, "neighbours": {"La1": "8 S (7 at 2.84 to 3.12 and 1 at 3.50 Å) and 1 Co at 3.48 Å", "La2": "8 S at 2.82 to 3.25 Å", "Co": "6 S (3 at 2.57 and 3 at 2.59 Å) [CoS₆ octahedron, angles 86 to 94°]", "Sn1 and Sn2": "4 S at 2.35 to 2.40 Å [SnS₄ tetrahedron, angles 104 to 115°]", "S1, S2, S4 and S6": "1 Sn at 2.35 to 2.40 Å and 3 La at 2.96 to 3.12 Å", "S3": "1 Co at 2.57 Å and 4 La (3 at 2.82 to 2.92 and 1 at 3.50 Å)", "S5": "1 Co at 2.59 Å and 4 La at 2.84 to 3.25 Å"}, "shortest_distances_of_other_pairs_Å": {"La–Sn": 3.81}, "lowest_mixture_of_other_formulas": [{"formula": "La2SnS5", "space_group": "Pbam", "share_of_atoms": 0.58, "formation_energy_eV_per_atom": -1.784, "structure_is_from": "the Materials Project"}, {"formula": "La2S3", "space_group": "Pnma", "share_of_atoms": 0.29, "formation_energy_eV_per_atom": -2.517, "structure_is_from": "the Materials Project"}, {"formula": "Co3S4", "space_group": "Fd-3m", "share_of_atoms": 0.101, "formation_energy_eV_per_atom": -0.541, "structure_is_from": "the Materials Project"}, {"formula": "SnS", "space_group": "Pnma", "share_of_atoms": 0.029, "formation_energy_eV_per_atom": -0.488, "structure_is_from": "the Materials Project"}], "energy_above_that_mixture_meV_per_atom": 11}, "measured": ["Measured on La3Co0.5SnS7 (alloy, hexagonal, P63): density 4.782 g/cm³ (calculated from lattice parameters)."], "structure": {"cell": {"a": 10.321, "c": 6.061}, "sites": [["La", "3d", 0.1334, 0.3561, 0], ["La", "3d", 0.3547, 0.2197, 0.5015], ["Co", "1a", 0, 0, 0.7809], ["Sn", "1b", "1/3", "2/3", 0.4277], ["Sn", "1c", "2/3", "1/3", 0.9226], ["S", "1b", "1/3", "2/3", 0.8155], ["S", "1c", "2/3", "1/3", 0.3107], ["S", "3d", 0.0935, 0.2397, 0.5509], ["S", "3d", 0.0911, 0.5768, 0.2638], ["S", "3d", 0.2421, 0.1507, 0.0113], ["S", "3d", 0.5173, 0.091, 0.7582]], "relaxed_in": "r²SCAN", "before_relaxation": {"source": "a guess, made by putting other elements into a known structure and scaling its cell", "space_group": "P3", "cell": {"a": 10.437, "c": 5.892}, "sites": [["La", "3d", 0.1291, 0.3562, 0], ["La", "3d", 0.3564, 0.2269, 0.5009], ["Co", "1a", 0, 0, 0.756], ["Sn", "1b", "1/3", "2/3", 0.4169], ["Sn", "1c", "2/3", "1/3", 0.915], ["S", "1b", "1/3", "2/3", 0.7797], ["S", "1c", "2/3", "1/3", 0.2782], ["S", "3d", 0.087, 0.2379, 0.5341], ["S", "3d", 0.1129, 0.5872, 0.2788], ["S", "3d", 0.2389, 0.1538, 0.0041], ["S", "3d", 0.5265, 0.1131, 0.7766]]}}, "notes_on_the_results": {"notes": ["DFT reaches this structure both by itself and after a learned potential has taken the relaxation's first steps. No distortion of lower symmetry was looked for, except any that an order of spins or orbitals brings, so the crystal may be unstable against one.", "Another state ties with parallel spins, which are shown by convention.", "The lowest orders that were compared lie within 1 meV per magnetic atom of each other, so in this method the crystal would order only below about 10 K, if at all, unless other pairs of spins couple more strongly.", "Through its 8 S, each La shares faces with 2 La and 1 Co, edges with 4 La and 1 Sn, and corners with 6 La, 1 Co and 2 Sn. Through its 6 S, Co shares faces with 6 La, and corners with 6 La. Through its 4 S, each Sn shares edges with 3 La, and corners with 6 La.", "The formation energy is relative to double hcp La, ferromagnetic fcc Co (lower in r²SCAN than its usual form), grey Sn and orthorhombic S₈.", "The magnetic order is undecided, since the lowest states are too close to rank with confidence.", "The band gap is direct, at M. Both edges of the gap belong to the minority spin. The conduction bands are as low at A, to within 0.01 eV.", "Without a U, the gap in r²SCAN of a compound with moments on an open d shell can be several times too narrow."]}, "run_times": {"relaxation_and_ground_state": ["The learned potential PET-OMat, first guess at the structure, which DFT may not use (23 atoms): 11 s on 4 vCPUs (AMD EPYC).", "r²SCAN single point, 4 runs (23 atoms): from 24 s (16 k-points, light settings) to 77 s (24 k-points, spin-polarised) on 4 vCPUs (Intel Xeon), summing to 3.7 min.", "r²SCAN single point, 25 runs: from 7 s (23 atoms, 72 k-points, light settings) to 5.3 min (23 atoms, 200 k-points, spin-polarised) on 16 vCPUs, summing to 27 min.", "r²SCAN relaxation, 7 runs (spin-polarised): from 9 s (23 atoms, 24 k-points, 2 steps) to 2.1 min (23 atoms, 45 k-points, 11 steps) on 16 vCPUs, summing to 5.6 min.", "r²SCAN single point with band energies, 3 runs (23 atoms, spin-polarised): from 19 s (16 k-points, bands at 13 k-points) to 53 s (72 k-points, bands at 44 k-points) on 16 vCPUs (AMD EPYC), summing to 1.7 min.", "r²SCAN+SOC single point with band energies (23 atoms, 16 k-points, bands at 13 k-points): 64 s on 16 vCPUs (Intel Xeon).", "Together these used 9.7 vCPU-hours."]}}